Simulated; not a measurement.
{"formula": "Li2Np3PuS6", "space_group": "C2/m", "property": "band gap", "method": {"name": "HSE06, without phonons or spin–orbit coupling", "program": "dft", "known_error": "In our tests HSE06 left no gap in two magnets that are measured to have one of about 1 eV or more."}, "notes": ["The calculation keeps the crystal's symmetry, so it could miss a gap that needs orbitals or charges to order, or atoms to pair.", "The remaining notes are on the crystal's structure and ground state.", "A partly filled 5f shell has several states in r²SCAN, and a calculation can end in one that is up to 0.1 eV per atom above the lowest, with another gap and another ranking of the magnetic orders. In our tests, r²SCAN's volumes for metals with moments on uranium, plutonium or americium ran from 6% too small to 15% too large.", "The ground state's moments on neptunium and plutonium are the spins alone, without the orbital moments that spin–orbit coupling brings. The real moments on neptunium and plutonium, and their order, may be quite different, and in many such metals they vanish.", "DFT can miss strong correlation in the 5f bands of neptunium and plutonium, so the real states at the Fermi level may be quite different.", "r²SCAN can give a metal moments that are too large, or that the real one lacks, and can choose the wrong order."], "caution": "The crystal's structure or ground state is in some doubt; see the notes after the results.", "values": {"band_gap_eV": 0.0}, "structure": {"cell": {"a": 17.296, "b": 3.982, "c": 7.911, "beta": 102.16}, "sites": [["Li", "4i", 0.3238, 0, 0.1487], ["Np", "2a", 0, 0, 0], ["Np", "4i", 0.3328, 0, 0.6732], ["Pu", "2c", 0, 0, 0.5], ["S", "4i", 0.1681, 0, 0.076], ["S", "4i", 0.1679, 0, 0.5859], ["S", "4i", 0.4981, 0, 0.2504]], "relaxed_in": "r²SCAN", "starting_structure": "a calculated one from the Alexandria database"}, "ground_state": {"method": "r²SCAN", "program": "dft", "energy_above_hull_meV_per_atom": 34, "band_gap_eV": 0.0, "band_gap_with_spin_orbit_eV": 0.0, "magnetic_order": "ferromagnetic", "kind_of_order_is_decided_in_this_method": false}, "notes_on_the_results": {"notes": ["Neither spin has a gap at the Fermi level in HSE06.", "The remaining notes are on the crystal's structure and ground state.", "The magnetic order is undecided, since the lowest states are too close to rank with confidence."]}, "run_times": {"this_property": ["HSE06 single point with band energies (12 atoms, 80 k-points, bands at 11 k-points, spin-polarised): 45 min on 16 vCPUs (Intel Xeon).", "HSE06 single point with band energies (12 atoms, 80 k-points, bands at 11 k-points, spin-polarised): 28 min on 32 vCPUs (AMD EPYC).", "PBEsol+U single point, 3 runs (12 atoms, 10 k-points, spin-polarised): 14 s to 2.1 min each on 4 vCPUs, summing to 3.0 min.", "PBEsol+U search for the lowest filling of the orbitals (12 atoms, 10 k-points, spin-polarised, light settings): 60 s on 4 vCPUs (Intel Xeon).", "HSE06 single point with band energies, with its SCF unconverged, 4 runs (12 atoms, 80 k-points, bands at 11 k-points, spin-polarised): 78 s to 2.5 min each on 32 vCPUs (AMD EPYC), summing to 7.5 min.", "Together these used 31 vCPU-hours."]}}